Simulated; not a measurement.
{"formula": "Y3NTe3", "space_group": "Pnma", "property": "relaxed structure and formation energy", "method": {"name": "r²SCAN+rVV10", "program": "dft"}, "notes": ["A learned potential took the relaxation's first steps, and DFT finished it. No distortion of lower symmetry was looked for, except any that an order of spins or orbitals brings, so the crystal may be unstable against one.", "The values with spin–orbit coupling rest on a further run, with no atom moved. All the others leave it out.", "The hull is built from a list of measured and predicted phases of these elements, in the same method. Most of those were relaxed by a learned potential and then loosely by DFT, which in a few left the potential's cell as it was.", "In our tests the cohesive energies of 22 transition metals missed by 0.4 eV per atom on average, and a compound carries its elements' errors in proportion.", "A label such as Y1 counts that element's sites, in the structure's order.", "Without spin–orbit coupling, a narrow gap in r²SCAN+rVV10 of a compound of Sb, Te, Hg or Tl can be too wide as well as too narrow.", "With spin–orbit coupling a gap in r²SCAN+rVV10 is usually too narrow, so it needn't be nearer the real one than the gap without."], "caution": "Some of these results are doubtful; see the notes after them.", "values": {"formation_energy_eV_per_atom": -1.75, "energy_above_hull_meV_per_atom": 39, "cohesive_energy_eV_per_atom": 5.37, "band_gap_eV": 0.93, "gap_is_direct": true, "least_direct_gap_eV": 0.93, "density_g_per_cm3": 5.75, "volume_Å3_per_atom": 27.36, "magnetic_order": "none", "formation_energy_with_spin_orbit_eV_per_atom": -1.744, "band_gap_with_spin_orbit_eV": 0.75, "least_direct_gap_with_spin_orbit_eV": 0.75, "dimensions_of_bonding": 3, "is_polar": false, "nearest_neighbours_Å": {"Y–N": 2.18, "Y–Te": 3.01}, "neighbours": {"Y1": "2 N at 2.37 Å (121° apart) and 5 Te at 3.10 to 3.41 Å [1 more Te at 4.15 Å]", "Y2": "1 N at 2.18 Å and 5 Te (2 at 3.02, 2 at 3.12 and 1 at 3.31 Å) [YNTe₅ octahedron, uneven bonds, angles 83 to 96°]", "Y3": "1 N at 2.22 Å, 6 Te (2 at 3.01, 2 at 3.16 and 2 at 3.56 Å) and 1 Y at 3.45 Å", "N": "4 Y (1 at 2.18, 1 at 2.22 and 2 at 2.37 Å)", "Te1": "6 Y at 3.02 to 3.56 Å", "Te2": "5 Y (2 at 3.12, 2 at 3.16 and 1 at 3.27 Å)", "Te3": "5 Y (2 at 3.01, 1 at 3.10 and 2 at 3.25 Å)"}, "lowest_mixture_of_other_formulas": [{"formula": "Y4N2Te3", "space_group": "Pnna", "share_of_atoms": 0.643, "formation_energy_eV_per_atom": -1.842, "structure_is_by_analogy": true}, {"formula": "Y2Te3", "space_group": "Fddd", "share_of_atoms": 0.357, "formation_energy_eV_per_atom": -1.685, "structure_is_from": "the Materials Project"}], "energy_above_that_mixture_meV_per_atom": 36}, "structure": {"cell": {"a": 13.551, "b": 4.118, "c": 13.726}, "sites": [["Y", "4c", 0.0396, 0.25, 0.16], ["Y", "4c", 0.0526, 0.25, 0.6352], ["Y", "4c", 0.1856, 0.25, 0.8499], ["N", "4c", 0.0323, 0.25, 0.7927], ["Te", "4c", 0.1066, 0.25, 0.3997], ["Te", "4c", 0.28, 0.25, 0.179], ["Te", "4c", 0.376, 0.25, 0.4974]], "relaxed_in": "r²SCAN+rVV10", "before_relaxation": {"source": "a calculated one from the Alexandria database", "space_group": "Pnma", "cell": {"a": 13.678, "b": 4.143, "c": 13.848}, "sites": [["Y", "4c", 0.0397, 0.25, 0.1603], ["Y", "4c", 0.0514, 0.25, 0.6353], ["Y", "4c", 0.1837, 0.25, 0.8492], ["N", "4c", 0.0312, 0.25, 0.7928], ["Te", "4c", 0.1068, 0.25, 0.3993], ["Te", "4c", 0.2804, 0.25, 0.179], ["Te", "4c", 0.3758, 0.25, 0.4971]]}}, "notes_on_the_results": {"notes": ["Through its 2 N and 5 Te, Y1 shares edges with 11 Y, and corners with 5 Y. Through its 1 N and 5 Te, Y2 shares a face with 1 Y, edges with 7 Y, and corners with 9 Y (Y–Te–Y 111 to 158°). Through its 1 N and 6 Te, Y3 shares faces with 3 Y, edges with 6 Y, and corners with 8 Y.", "The formation energy is relative to hcp Y (ferromagnetic in r²SCAN+rVV10, unlike the real metal; the moments lower that metal by about 40 meV per Y atom), N₂ molecules and trigonal Te.", "The crystal lies 39 meV per atom above another structure of this formula, one from the Materials Project in space group P2_1/c. That structure has a formation energy of −1.789 eV per atom and 28.1 Å³ per atom, and is listed with 28 atoms in its primitive cell. On its own mesh of k-points, that structure's gap is 1.4 eV in r²SCAN+rVV10. The Materials Project or the COD lists a sample in that space group.", "No moments survive from a start with parallel spins.", "The band gap is direct, at Γ.", "Its band edges weren't searched for again with spin–orbit coupling, so its gap with that may be too wide."], "on_the_method": {"known_error": "On compounds with a large volume per atom in our tests, it missed measured formation enthalpies by 0.06 eV per atom and volumes by 1.7% on average. Its competing phases and elements may have used any of our builds. Put on one zero, their energies agreed within 0.13 meV per atom in nine of ten, but about one magnetic run in fifty ended in another state."}}, "run_times": {"relaxation_and_ground_state": ["The learned potential PET-MAD, first guess at the structure, which DFT may not use (28 atoms): 10 s on 4 vCPUs (AMD EPYC).", "r²SCAN+rVV10 single point, 2 runs (28 atoms): 25 s (12 k-points, spin-polarised) and 27 s (48 k-points) on 16 vCPUs (Intel Xeon).", "r²SCAN+rVV10 single point (28 atoms, 20 k-points): 29 s on 4 vCPUs (Intel Xeon).", "r²SCAN+rVV10 relaxation, 2 runs (28 atoms): 15 s (32 k-points, 4 steps) and 29 s (12 k-points, 6 steps) on 16 vCPUs.", "r²SCAN+rVV10 single point with band energies, 2 runs (28 atoms, 32 k-points): 9 s (bands at 4 k-points) and 50 s (bands at 66 k-points) on 16 vCPUs.", "r²SCAN+rVV10+SOC single point with band energies, 2 runs (28 atoms, 20 k-points, bands at 11 k-points): 32 to 89 s each on 16 vCPUs.", "Together these used 76 vCPU-minutes."]}}